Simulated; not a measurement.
{"formula": "SrPdPuS3", "space_group": "P2_1/m", "property": "relaxed structure and formation energy", "method": {"name": "r²SCAN", "program": "dft", "known_error": "On compounds of Pa to Cm in our tests, with or without rVV10, it missed over 50 measured formation enthalpies by 0.07 to 0.08 eV per atom and 147 volumes by 2.2% on average."}, "notes": ["A learned potential took the relaxation's first steps, and DFT finished it. No distortion of lower symmetry was looked for, except any that an order of spins or orbitals brings, so the crystal may be unstable against one.", "The values with spin–orbit coupling rest on a further run, with no atom moved and the spins started along c. All the others leave it out. With Pa to Cm we haven't tested the coupling's effect on the formation energy against measurement, and it can differ much between functionals and between programs.", "The hull is built from a list of measured and predicted phases of these elements, in the same method. Most of those were relaxed by a learned potential and then loosely by DFT, which in a few left the potential's cell as it was.", "In our tests the cohesive energies of 22 transition metals missed by 0.4 eV per atom on average, and a compound carries its elements' errors in proportion.", "In our tests the cohesive energies of Th to Cm missed by up to 1 eV per atom.", "The density takes Pu's mass number as 244.", "The states at the Fermi level are averaged over about 0.1 eV.", "A label such as S1 counts that element's sites, in the structure's order.", "Our list of phases has no other structure of this formula, so none was compared.", "A partly filled 5f shell has several states in r²SCAN, and a calculation can end in one that is up to 0.1 eV per atom above the lowest, with another gap and another ranking of the magnetic orders. In our tests, r²SCAN's volumes for metals with moments on plutonium ran from 6% too small to 10% too large.", "The moments on plutonium are the spins alone, without the orbital moment, which opposes the spin and is usually as large or larger. The real moments on plutonium, and their order, may be quite different, and in many such metals they vanish. With five 5f electrons plutonium's real moment is about 1 μB at most, and with six it is zero, so a larger spin here doesn't mean a larger real moment.", "Plutonium has no stable isotope, so this crystal is radioactive.", "DFT can miss strong correlation in the 5f bands of plutonium, so the real states at the Fermi level may be quite different.", "r²SCAN can give a metal moments that are too large, or that the real one lacks, and can choose the wrong order."], "caution": "Some of these results are doubtful; see the notes after them.", "values": {"formation_energy_eV_per_atom": -1.746, "energy_above_hull_meV_per_atom": 73, "cohesive_energy_eV_per_atom": 4.75, "band_gap_eV": 0.0, "states_at_fermi_level_per_eV_per_atom": 0.48, "unenhanced_sommerfeld_coefficient_mJ_per_K2_per_mol_of_atoms": 1.14, "density_g_per_cm3": 6.3, "volume_Å3_per_atom": 23.46, "magnetic_order": "ferromagnetic", "kind_of_order_is_decided_in_this_method": false, "net_moment_μB_per_formula_unit": 4.51, "formation_energy_with_spin_orbit_eV_per_atom": -1.739, "band_gap_with_spin_orbit_eV": 0.0, "states_at_fermi_level_with_spin_orbit_per_eV_per_atom": 0.55, "dimensions_of_bonding": 3, "is_polar": false, "nearest_neighbours_Å": {"Pd–S": 2.38, "Pu–S": 2.67, "Sr–S": 3.04}, "neighbours": {"Sr": "7 S at 3.04 to 3.15 Å and 1 Pd at 3.16 Å", "Pd": "4 S (2 at 2.38, 1 at 2.71 and 1 at 2.82 Å, the nearest two 114° apart), 2 Pd at 2.69 Å, 1 Sr at 3.16 Å and 2 Pu at 3.24 Å", "Pu": "6 S (1 at 2.67, 2 at 2.76 and 3 at 2.81 Å) and 2 Pd at 3.24 Å [PuS₆ octahedron, angles 84 to 98°]", "S1": "1 Pd at 2.71 Å, 2 Pu at 2.76 Å and 3 Sr (2 at 3.08 and 1 at 3.13 Å)", "S2": "3 Pu at 2.81 Å and 2 Sr at 3.04 Å", "S3": "3 Pd (2 at 2.38 and 1 at 2.82 Å, the nearest two 114° apart), 1 Pu at 2.67 Å and 2 Sr at 3.15 Å"}, "shortest_distances_of_other_pairs_Å": {"Sr–Sr": 4.0, "Pu–Pu": 4.0}, "lowest_mixture_of_other_formulas": [{"formula": "Pu2S3", "space_group": "Pnma", "share_of_atoms": 0.333, "formation_energy_eV_per_atom": -2.167, "structure_is_by_analogy": true}, {"formula": "SrS", "space_group": "Fm-3m", "share_of_atoms": 0.333, "formation_energy_eV_per_atom": -2.464, "structure_is_from": "the Materials Project"}, {"formula": "Pd3PuS4", "space_group": "Pm-3n", "share_of_atoms": 0.267, "formation_energy_eV_per_atom": -1.032, "structure_is_from": "Alexandria"}, {"formula": "Pd", "share_of_atoms": 0.067}], "energy_above_that_mixture_meV_per_atom": 73}, "structure": {"cell": {"a": 8.275, "b": 3.998, "c": 8.837, "beta": 105.64}, "sites": [["Sr", "2e", 0.193, 0.25, 0.2293], ["Pd", "2e", 0.1079, 0.25, 0.5566], ["Pu", "2e", 0.6811, 0.25, 0.173], ["S", "2e", 0.1006, 0.25, 0.8613], ["S", "2e", 0.5613, 0.25, 0.8434], ["S", "2e", 0.7544, 0.25, 0.4867]], "relaxed_in": "r²SCAN", "before_relaxation": {"source": "a calculated one from the Alexandria database", "space_group": "P2_1/m", "cell": {"a": 8.213, "b": 4.004, "c": 8.8, "beta": 104.12}, "sites": [["Sr", "2e", 0.1883, 0.25, 0.2303], ["Pd", "2e", 0.108, 0.25, 0.5669], ["Pu", "2e", 0.6761, 0.25, 0.1668], ["S", "2e", 0.1046, 0.25, 0.8629], ["S", "2e", 0.5618, 0.25, 0.8449], ["S", "2e", 0.7536, 0.25, 0.4803]]}}, "notes_on_the_results": {"notes": ["Through its 7 S, Sr shares faces with 2 Sr, edges with 2 Sr, 3 Pd and 4 Pu, and corners with 3 Pd and 6 Pu. Through its 4 S, Pd shares edges with 3 Sr, 2 Pd and 2 Pu, and corners with 3 Sr, 2 Pd (Pd–S–Pd 114°) and 1 Pu. Through its 6 S, Pu shares edges with 4 Sr, 2 Pd and 4 Pu, and corners with 6 Sr and 1 Pd.", "The formation energy is relative to fcc Sr (ferromagnetic in r²SCAN, unlike the real metal; the moments lower that metal by about 8 meV per Sr atom), fcc Pd (ferromagnetic in r²SCAN, unlike the real metal; the moments lower that metal by about 10 meV per Pd atom), distorted δ-Pu (not its usual form, antiferromagnetic in r²SCAN, unlike the real metal) and orthorhombic S₈.", "The magnetic order is undecided, since the states that were compared may fill their orbitals differently."]}, "run_times": {"relaxation_and_ground_state": ["The learned potential PET-OMat, first guess at the structure, which DFT may not use (12 atoms): 13 s on 4 vCPUs (AMD EPYC).", "r²SCAN single point (12 atoms, 36 k-points, spin-polarised): 1.7 min on 4 vCPUs (Intel Xeon).", "r²SCAN single point, 13 runs (spin-polarised): from 77 s (12 atoms, 160 k-points, light settings) to 9.4 min (12 atoms, 336 k-points) on 16 vCPUs (Intel Xeon), summing to 59 min.", "r²SCAN single point, 2 runs (24 atoms, 168 k-points, spin-polarised): 14 to 31 min each on 32 vCPUs (Intel Xeon).", "r²SCAN relaxation, 2 runs (spin-polarised): 6.2 min (12 atoms, 150 k-points, 8 steps) and 26 min (24 atoms, 80 k-points, 9 steps) on 16 vCPUs (Intel Xeon).", "r²SCAN relaxation, 2 runs (24 atoms, spin-polarised): 48 min (80 k-points, 8 steps) and 2.3 h (168 k-points, 12 steps) on 32 vCPUs (Intel Xeon).", "r²SCAN single point with band energies (12 atoms, 336 k-points, bands at 251 k-points, spin-polarised): 12 min on 16 vCPUs (Intel Xeon).", "r²SCAN single point with density of states (12 atoms, 72 k-points, 576-point k-mesh for the density of states, spin-polarised): 1.9 min on 16 vCPUs (Intel Xeon).", "r²SCAN+SOC single point with density of states (12 atoms, 72 k-points, 576-point k-mesh for the density of states): 20 min on 16 vCPUs (Intel Xeon).", "Together these used 158 vCPU-hours."]}}